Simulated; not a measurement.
{"formula": "Rb2MoBr2F4", "space_group": "I4/mmm", "property": "effective masses", "method": {"name": "r²SCAN+U+rVV10 without spin–orbit coupling or phonons, as the bare bands' conductivity masses, averaged over each edge's carriers at 300 K", "program": "The DFT code and BoltzTraP2 26.3.1"}, "notes": ["A carrier's mass is the harmonic mean over directions.", "The distance to the next band is the least at one k-point, among the states within 0.1 eV of the edge.", "A density-of-states mass is that of one band with both spins which would hold as many carriers.", "Spin–orbit coupling splits a degenerate valence top, and can make the holes' density-of-states mass lighter.", "The moments are held in their order, which a real crystal may have lost at 300 K. Another order, even of nearly the same energy, can halve or double a heavy mass.", "Values are capped at 50 mₑ. A heavier mass is only rough, and the interpolation's noise can make it far too light.", "These masses can depend strongly on the U, and with the same U two codes differed by a quarter in one of our tests. Real carriers in such a crystal may hop as small polarons, which are left out.", "Coordinates of k are in the reciprocal axes of the conventional cell.", "The remaining notes are on the crystal's structure and ground state.", "r²SCAN+U+rVV10 can choose the wrong magnetic order, or give one to a crystal that really has none."], "caution": "Some of these results are doubtful; see the notes after them.", "values": {"electron_mass_mₑ": 49, "electron_masses_by_direction_mₑ": {"in the ab plane": 34, "along c": "over 50"}, "electron_density_of_states_mass_mₑ": 14, "effective_density_of_conduction_states_at_300_K_per_cm3": 1.3e+21, "conduction_bottom_at": "zone-boundary point k = (0.5, 0.5, 0)", "distance_to_the_next_conduction_band_of_its_spin_eV": 1.41, "distance_to_the_conduction_bottom_of_the_other_spin_eV": 1.05, "hole_mass_mₑ": 6.1, "hole_masses_by_direction_mₑ": {"in the ab plane": 7.5, "along c": 4.4}, "hole_density_of_states_mass_mₑ": 6.2, "effective_density_of_valence_states_at_300_K_per_cm3": 3.9e+20, "valence_top_at": "zone-boundary point k = (0, 0, 1)", "distance_to_the_next_valence_band_of_its_spin_eV": 0.0, "distance_to_the_valence_top_of_the_other_spin_eV": 0.94}, "structure": {"cell": {"a": 7.057, "c": 9.147}, "sites": [["Rb", "4d", 0, 0.5, 0.25], ["Mo", "2a", 0, 0, 0], ["Br", "4e", 0, 0, 0.2854], ["F", "8i", 0.2744, 0, 0]], "relaxed_in": "r²SCAN+U+rVV10 (U = 2.7 eV on Mo)", "starting_structure": "a calculated one, made by putting other elements into a structure from the Materials Project or the Crystallography Open Database and relaxing it with the learned potential PET-OMat"}, "ground_state": {"method": "r²SCAN+U+rVV10", "program": "dft", "energy_above_hull_meV_per_atom": 0, "magnetic_order": "ferromagnetic", "kind_of_order_is_decided_in_this_method": false}, "notes_on_the_results": {"notes": ["Electrons, whose edge lies at the zone-boundary point k = (0.5, 0.5, 0): 33.6 mₑ in the ab plane and 960 along c, with a harmonic mean of 49.5. Their density-of-states mass, that of one band with both spins which would hold as many carriers as all their valleys do, is 13.9 mₑ. At the edge's own wavevector, the next band of its spin lies 1.58 eV higher. Among the states within 0.1 eV of the edge, that vertical distance falls to about 1.41 eV. The other spin's edge lies about 1.05 eV higher.", "Two bands of one spin meet at the valence top, to within 5 meV.", "The remaining notes are on the crystal's structure and ground state.", "The magnetic order is undecided, since the lowest states are too close to rank with confidence.", "The gap depends on the order: in r²SCAN+U+rVV10 and on the same k-points, another state, with opposed spins and no net moment, has a gap that is 0.07 eV wider.", "The gap in r²SCAN+U+rVV10 may be too narrow, but a U on Mo or W can also open a gap in a crystal that is really a metal."], "on_the_method": {"known_error": "We have no test on magnets or on bands as narrow as its electrons' and holes', whose masses depend strongly on the functional and the U, and whose real carriers often hop as small polarons."}}, "run_times": {"this_property": ["r²SCAN+U+rVV10 single point with band energies, 5 runs (9 atoms, 6×6×6 k-mesh, spin-polarised): from 8 s (bands at 30 k-points) to 34 s (bands at 320 k-points) on 16 vCPUs (Intel Xeon), summing to 85 s.", "BoltzTraP2, band interpolation and Boltzmann transport (9 atoms, 3 bands, 170 irreducible k-points): 3 s on 4 vCPUs (AMD EPYC).", "Together these used 23 vCPU-minutes."]}}